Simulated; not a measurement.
{"fragment": "O", "formula": "O", "covered_by": "O*, 4 in the cell, or 3.9 a nm²", "face": "Ru(0001)", "about": "Part of a network of reactions for the thermal atomic layer deposition of Ru on itself. The slab was cut from the crystal at rev-vdW-DF2's lattice (a = 2.711, c = 4.276 Å), and is 6.4 Å thick, with its lowest 50% of atoms held. In rev-vdW-DF2's tests of this slab with Cl, CO and an adatom, a finer k-mesh than the energies' moved an energy of adsorption by up to 0.01 eV (0.5%), a wider cell (where the site was the same) by 0.01 eV (0.6%), and more held layers by 0.07 eV (3.3%), where the percentages are of those energies' mean size.", "method": "Plane-wave PAW DFT in our DFT code. rev-vdW-DF2 made the structures and vibrations, from starts that learned potentials proposed, and r²SCAN+rVV10, optB88-vdW and RPBE are single points on those structures. optB88-vdW is close kin to rev-vdW-DF2, so their agreement shows little. RPBE has no dispersion, so it binds large fragments too weakly, to the slab and to each other. A star marks what is adsorbed. Energies are electronic, with no zero-point energy unless they say so. PET-MAD ran with D3 dispersion. The slab is Ru64, with its lowest 32 atoms held, in a cell of 1.02 nm² by 20 Å, with a dipole correction. Its k-mesh is 2×2 shifted for structures and 3×3 shifted for energies, which are extrapolated from a Gaussian smearing of 0.2 eV. Each energy had a search for lower electronic states. rev-vdW-DF2's also tested for a magnet, and the other methods have spin only where it found one. In a bond or a structure the slab's atoms are marked (s) and the layer's (l), and z is from the slab's highest atom under the layer alone. Atoms count as bonded within 1.22 times the sum of their covalent radii plus 0.1 Å, and hollows of different stacking aren't told apart. Wavenumbers are with the slab held still, so by the reduced mass the stretch of a bond to one of its atoms is too low, by up to about half where that atom is much the lighter. The layer is held still too, so the stretch of a heavy atom's bond to one of its light atoms can be several times too low. The layer's copies are spectators, and whatever the equation names is added to them. Every structure has that same count, which stay whole on the slab but are arranged anew, and its energy is taken against the layer alone, as its own search arranged it, which needn't be the lowest way. What is added can squeeze the spectators into the rest of a small cell, which can cost more than on a wide face at this coverage. Only a metal atom that is added, bare or in a complex, may bond to spectators, and not if one of its ligands is their like. Any other bond to one counts as another species, and so as another step. Whether such a layer would form, or last at a process's temperature, isn't tested here.", "the_layer_alone_in_rev-vdW-DF2": {"copies_by_their_bonds": {"O to 3 Ru": 4}}, "known_errors": ["Against 9 binding energies of H, O and small molecules on Ru, Rh and Ir, derived from measurements, the mean absolute error was 0.33 eV (29% of the mean size) in rev-vdW-DF2, 0.49 (43%) in r²SCAN+rVV10, 0.33 (29%) in optB88-vdW and 0.29 (25%) in RPBE. In rev-vdW-DF2, all of them were too strong. RPBE's error is mostly that of NH₃ and two alkanes, which it binds too weakly or not at all. In rev-vdW-DF2, 7 differences between them of over 0.2 eV (0.61 on average) were 25% off, and 100% had the right sign. So rev-vdW-DF2 missed our pass mark (0.2 eV and 25%, with differences under 50% off and 85% right in sign). Trends between faces are barely tested. No measured case had a halogen, a precursor or a large ligand, or was on Mo or a compound.", "That check is of clean faces. Among spectators only two values were checked, water's binding among O on Ru and CO's barrier to burning among O on Rh (with 0.44 of a layer, against the measured 0.5), and the mean absolute error was 0.18 eV (20% of the mean size) in rev-vdW-DF2, 0.33 (37%) in r²SCAN+rVV10, 0.18 (21%) in optB88-vdW and 0.27 (30%) in RPBE. These are too few for a pass.", "A lower arrangement may exist. A fragment that is no step's reactant has seldom had such a start.", "Of 161 random states and tops on covered faces, a search twice as long from another seed found one lower by over 0.1 eV for 29 (18%), by 1.12 eV at most, and only a higher one for 25. It found one for 1 of the 2 that had none.", "In 14 random cases with no spin in the narrower cells, VASP's r²SCAN+rVV10 gave the saddles' heights over their two ends within 0.008 eV of this program's on average (1.0% of their mean size), and 0.04 eV at worst."], "search": "The learned potential PET-MAD relaxed 56 starts, and then 32 changes to the lowest. Another learned potential relaxed the lowest again. DFT relaxed 3 of the proposed structures.", "reaction": "H2O(g) → O* + H2(g)", "its_energy_eV": {"covered": {"rev-vdW-DF2": -0.09, "r²SCAN+rVV10": -0.1, "optB88-vdW": -0.13, "RPBE": 0.36, "range": "0.49 eV, 288% of their mean size (0.04 eV without RPBE)", "signs": "differ, but only by RPBE's"}, "clean": {"rev-vdW-DF2": -0.63, "r²SCAN+rVV10": -0.72, "optB88-vdW": -0.68, "RPBE": -0.18}}, "rise_from_the_clean_face_eV": {"rev-vdW-DF2": 0.54, "r²SCAN+rVV10": 0.62, "optB88-vdW": 0.55, "RPBE": 0.54, "range": "0.08 eV, 14% of their mean size (0.08 eV without RPBE)", "signs": "agree"}, "in_rev-vdW-DF2": {"bonded": "O to 3 Ru", "bonded_on_the_clean_face": "O to 3 Ru", "bonds_to_the_slab_Å": {"O1–Ru(s)": [1.98, 2.0, 2.04]}, "bader_charge_e": -0.85, "work_function_eV": {"the_layer_alone": 5.46, "with_it": 5.63}, "wavenumbers_cm-1": "366 402 491", "to_the_nearest_spectators_Å": ["O1–O(l) 2.81", "O1–O(l) 5.23", "O1–O(l) 5.33"], "structure_Å": "O1 0.00 0.00 1.16; Ru(s) -1.35 -0.86 -0.01; Ru(s) 0.06 1.62 -0.01; Ru(s) 1.48 -0.87 0.05; O(l) 2.80 0.06 1.26; O(l) -5.23 0.00 1.16; O(l) -2.61 4.64 1.14"}, "run_times": ["a search for a fragment's layers with the learned potential PET-MAD (82 atoms): 707 s on 16 vCPUs (AMD EPYC).", "anneals by molecular dynamics, and relaxations with a learned potential, and not DFT (68 atoms): 100 s on one shared H100.", "relaxations with a learned potential, and not DFT, 2 runs (68 to 69 atoms): 1 s each on one shared H100.", "rev-vdW-DF2 relaxation of a slab in our DFT code, 7 runs (68 to 69 atoms): 27 to 71 s each on 16 vCPUs (AMD EPYC, Intel Xeon).", "rev-vdW-DF2 single point on a slab in our DFT code, with a search for lower electronic states, 4 runs (68 to 69 atoms): 25 to 341 s each on 16 vCPUs (AMD EPYC, Intel Xeon).", "a search for a fragment's poses with the learned potential PET-MAD (65 atoms): 27 s on 16 vCPUs (AMD EPYC).", "a search for a fragment's poses among spectators with the learned potential PET-MAD (69 atoms): 80 s on 16 vCPUs (AMD EPYC).", "r²SCAN+rVV10 single point on a slab in our DFT code, with a search for lower electronic states, 2 runs (68 to 69 atoms): 87 to 351 s each on 16 vCPUs (AMD EPYC, Intel Xeon).", "optB88-vdW single point on a slab in our DFT code, with a search for lower electronic states, 2 runs (68 to 69 atoms): 34 to 51 s each on 16 vCPUs (AMD EPYC).", "RPBE single point on a slab in our DFT code, with a search for lower electronic states, 2 runs (68 to 69 atoms): 26 to 77 s each on 16 vCPUs (AMD EPYC, Intel Xeon).", "rev-vdW-DF2 force constants of an adsorbate by finite differences in our DFT code (69 atoms): 254 s on 16 vCPUs (Intel Xeon)."]}